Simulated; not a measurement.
{"formula": "Sc3In2Te6", "space_group": "C2/m", "property": "Bader charges", "method": {"name": "r²SCAN+rVV10, with Bader's analysis of the density", "program": "our DFT code", "known_error": "In our tests on over 100 crystals, our DFT code's and VASP's mean charges of an element differed by 0.01 e in the median, and by about 0.3 e at most, in perchlorates, where our DFT code's match a calculation with all the electrons."}, "notes": ["A Bader charge is not an oxidation state: in a salt it's usually smaller, and in an alloy it also counts how the atoms share the space.", "Our own script averages the atoms' charges, and gives any maximum of the density on a bond between two like atoms of a non-metal or metalloid to those atoms.", "Electrons between the atoms, as in an electride, count as an atom's unless the density has a maximum there.", "The values leave out spin–orbit coupling."], "structure": {"cell": {"a": 7.225, "b": 12.505, "c": 7.883, "beta": 107.98}, "sites": [["Sc", "2a", 0, 0, 0], ["Sc", "4g", 0, 0.3307, 0], ["In", "4h", 0, 0.1662, 0.5], ["Te", "4i", 0.2581, 0, 0.7804], ["Te", "8j", 0.2416, 0.1671, 0.2246]], "relaxed_in": "r²SCAN+rVV10", "starting_structure": "a calculated one from the Alexandria database"}, "values": {"mean_charges_e": {"Sc": 1.67, "In": 0.67, "Te": -1.06}, "mean_basin_volumes_Å3": {"Sc": 12.0, "In": 25.0, "Te": 41.9}}, "ground_state": {"method": "r²SCAN+rVV10", "program": "our DFT code", "energy_above_hull_meV_per_atom": 42, "magnetic_order": "none"}, "run_times": {"this_property": ["Our DFT code, r²SCAN+rVV10 single point with Bader charges (11 atoms, 256 k-points): 19 s on 16 vCPUs (AMD EPYC)."]}}